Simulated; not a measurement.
{"formula": "Hg(PF6)I", "space_group": "P1", "property": "Bader charges", "method": {"name": "r²SCAN+rVV10, with Bader's analysis of the density", "program": "our DFT code", "known_error": "In our tests on over 100 crystals, our DFT code's and VASP's mean charges of an element differed by 0.01 e in the median, and by about 0.3 e at most, in perchlorates, where our DFT code's match a calculation with all the electrons."}, "notes": ["A Bader charge is not an oxidation state: in a salt it's usually smaller, and in an alloy it also counts how the atoms share the space.", "Our own script averages the atoms' charges, and gives any maximum of the density on a bond between two like atoms of a non-metal or metalloid to those atoms.", "The values leave out spin–orbit coupling.", "The remaining notes are on the crystal's structure and ground state.", "The gap of a halide in r²SCAN+rVV10 is typically 25 to 35% too narrow, by our tests."], "caution": "The crystal's structure or ground state is in some doubt; see the notes after the results.", "structure": {"cell": {"a": 4.76, "b": 5.181, "c": 6.275, "alpha": 92.76, "beta": 89.99, "gamma": 80.29}, "sites": [["Hg", "1a", 0, 0, 0], ["P", "1a", 0.982, 0.5623, 0.3641], ["I", "1a", 0.4863, 0.0781, 0.8111], ["F", "1a", 0.1112, 0.629, 0.5911], ["F", "1a", 0.1672, 0.2702, 0.3533], ["F", "1a", 0.2443, 0.6683, 0.2444], ["F", "1a", 0.7233, 0.4612, 0.4727], ["F", "1a", 0.8015, 0.859, 0.3579], ["F", "1a", 0.856, 0.5023, 0.1257]], "relaxed_in": "r²SCAN+rVV10", "starting_structure": "a calculated one from the Alexandria database"}, "values": {"mean_charges_e": {"Hg": 0.81, "P": 3.99, "I": 0.1, "F": -0.82}, "mean_basin_volumes_Å3": {"Hg": 23.3, "P": 2.2, "I": 41.5, "F": 14.2}}, "ground_state": {"method": "r²SCAN+rVV10", "program": "our DFT code", "energy_above_hull_meV_per_atom": 0, "magnetic_order": "none"}, "notes_on_the_results": {"notes": ["The remaining notes are on the crystal's structure and ground state.", "The crystal's relaxation moved far from the starting structure."]}, "run_times": {"this_property": ["Our DFT code, r²SCAN+rVV10 single point with Bader charges (9 atoms, 240 k-points): 9 s on 16 vCPUs (AMD EPYC)."]}}